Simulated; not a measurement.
{"formula": "LaAg5Al7", "space_group": "Imm2", "property": "Bader charges", "method": {"name": "r²SCAN, with Bader's analysis of the density", "program": "our DFT code", "known_error": "In our tests on over 100 crystals, our DFT code's and VASP's mean charges of an element differed by 0.01 e in the median, and by about 0.3 e at most, in perchlorates, where our DFT code's match a calculation with all the electrons."}, "notes": ["Sites are numbered by element in the order of the structure's list, and are given only where an element's atoms differ by 0.05 e or more.", "A Bader charge is not an oxidation state: in a salt it's usually smaller, and in an alloy it also counts how the atoms share the space.", "Our own script averages the atoms' charges, and gives any maximum of the density on a bond between two like atoms of a non-metal or metalloid to those atoms.", "Electrons between the atoms, as in an electride, count as an atom's unless the density has a maximum there."], "structure": {"cell": {"a": 5.503, "b": 9.294, "c": 9.126}, "sites": [["La", "2a", 0, 0, 0], ["Ag", "2b", 0, 0.5, 0.2834], ["Ag", "8e", 0.2485, 0.2576, 0.7475], ["Al", "2a", 0, 0, 0.3557], ["Al", "2a", 0, 0, 0.6455], ["Al", "2b", 0, 0.5, 0.7259], ["Al", "4d", 0, 0.2794, 0.4955], ["Al", "4d", 0, 0.3549, 0.0049]], "relaxed_in": "r²SCAN", "starting_structure": "a calculated one from the Alexandria database"}, "values": {"mean_charges_e": {"La": 1.34, "Ag": -1.08, "Al": 0.58}, "charges_of_unlike_sites_e": {"Ag1": -0.66, "Ag2": -1.19, "Al1": 0.35, "Al2": 0.37, "Al3": 0.82, "Al4": 0.79, "Al5": 0.48}, "mean_basin_volumes_Å3": {"La": 22.6, "Ag": 21.6, "Al": 14.7}}, "ground_state": {"method": "r²SCAN", "program": "our DFT code", "energy_above_hull_meV_per_atom": 2, "magnetic_order": "none"}, "run_times": {"this_property": ["Our DFT code, r²SCAN single point with Bader charges (13 atoms, 384 k-points): 15 s on 16 vCPUs (AMD EPYC)."]}}